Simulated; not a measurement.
{"formula": "PrRu4P12", "space_group": "Im-3", "property": "a first look at the mean thermal expansion and, from orthorhombic up, each axis's", "method": {"name": "quasi-harmonic phonons in a learned potential, starting from the crystal as relaxed in r²SCAN", "program": "the learned potential PET-OMat", "settings": {"potential": "PET-OMat"}, "run_in": "PET-OMat", "by_quantity": ["bulk modulus: PET-OMat, Reuss's bound at 300 K, on a structure that the potential relaxed and DFT didn't", "Grüneisen parameter, linear thermal expansion: PET-OMat, quasi-harmonic to first order, on a structure that the potential relaxed and DFT didn't, at 300 K", "heat capacity: PET-OMat, quasi-harmonic to first order, at constant pressure, on a structure that the potential relaxed and DFT didn't, at 300 K", "mean linear thermal expansion: PET-OMat, quasi-harmonic to first order, on a structure that the potential relaxed and DFT didn't"], "in_general": "The potential, not DFT, relaxes the crystal, whose phonons are calculated with it pulled and pushed. Grüneisen's relation gives the expansion, at the volume of 0 K. A potential's phonons can change erratically with strain. Which axis expands most is often wrong. The potential gives the forces and stresses. Our own scripts relax the crystal and take its compliance and force constants by finite differences, phonopy interpolates those, and the scripts sum over the modes.", "caveats": ["This first-order formula was chosen here over the full quasi-harmonic one because it matched measured expansions better, and this crystal may have been among those compared.", "Our PAW files hold the 4f electrons of Pr in the core, as those of a trivalent ion, so its 4f moments and levels are left out unless a method treats that shell by name."]}, "notes": ["Thermal expansion, quasi-harmonic to first order, in the learned potential PET-OMat, which learned PBE. The potential itself relaxed the crystal, to 15.63 Å³ per atom, and every value here is for that structure, which DFT didn't relax. The phonons are on a dense mesh, with the crystal pulled and pushed a little. It leaves out electrons, spins, defects, melting and other changes of phase, and any anharmonicity beyond the modes' shift with strain."], "values": {"mean_linear_thermal_expansion_at_300_K_by_a_learned_potential_in_10⁻⁶/K": 7.5, "mean_linear_thermal_expansion_from_300_to_1000_K_by_a_learned_potential_in_10⁻⁶/K": 8.4, "mean_Grüneisen_parameter_at_300_K_by_a_learned_potential": 1.54, "thermal_pressure_coefficient_at_300_K_by_a_learned_potential_in_MPa/K": 3.49, "Reuss_bulk_modulus_at_300_K_by_a_learned_potential_in_GPa": "150.9 (and 158.4 at 0 K without vibrations)", "heat_capacity_at_constant_pressure_at_300_K_by_a_learned_potential_in_J/(K·mol_of_atoms)": 21.6, "thermal_expansion_along_a_at_300_K_by_a_learned_potential_in_10⁻⁶/K": 7.5, "thermal_expansion_along_b_at_300_K_by_a_learned_potential_in_10⁻⁶/K": 7.5, "thermal_expansion_along_c_at_300_K_by_a_learned_potential_in_10⁻⁶/K": 7.5}, "structure": {"cell": {"a": 8.079}, "sites": [["Pr", "2a", 0, 0, 0], ["Ru", "8c", 0.25, 0.25, 0.25], ["P", "24g", 0, 0.1436, 0.3581]], "relaxed_in": "r²SCAN", "starting_structure": "a calculated one from the Materials Project"}, "notes_on_the_results": {"notes": ["At 300 K the mean linear coefficient is 7.5 × 10⁻⁶/K. The mean coefficient is 3.1 at 100 K, 6.3 at 200 K, 8.1 at 400 K, 8.4 at 500 K, 8.6 at 700 K, 8.7 at 1000 K and 8.8 at 1300 K, and averages 8.4 from 300 to 1000 K. The modes and the stiffness are kept as at 0 K, so a real crystal's coefficient usually rises further when hot.", "At 300 K the coefficient is the mean Grüneisen parameter, 1.54, times the heat capacity, 2.26 J/(K cm³), over three times the bulk modulus, 154.1 GPa by Reuss's bound, all at the volume that zero-point motion gives at 0 K. The first two multiply to the thermal pressure coefficient, by which the pressure rises at fixed volume: 3.49 MPa/K.", "The lowest third of the modes, at 154 cm⁻¹ on average and with 44% of their kinetic energy on Ru, have a Grüneisen parameter of 1.37, and add 2.5 × 10⁻⁶/K to the mean coefficient. For the middle third (290 cm⁻¹, 78% on P) those are 1.52 and 2.5, and for the highest (376 cm⁻¹, 96% on P) 1.79 and 2.6.", "Zero-point motion changes the static crystal's volume by +0.53%, and warming to 300 K by a further +0.40%. That takes the bulk modulus from the static crystal's 158.4 GPa to 150.9. The heat capacity at 300 K is 21.4 J/(K·mol of atoms) at constant volume, and 21.6 at constant pressure."]}, "run_times": {"this_calculation": ["The learned potential PET-OMat, relaxation (17 atoms): 17 s on 4 vCPUs (AMD EPYC).", "The learned potential PET-OMat, relaxation, and quasi-harmonic phonons in supercells (17-atom unit cell): 2.6 min on 4 vCPUs (AMD EPYC).", "Together these used 12 vCPU-minutes."]}}